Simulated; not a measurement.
{"formula": "CsGdHgSe3", "space_group": "Cmcm", "property": "the f ion's valence, multiplet and levels, and the gap that they leave", "method": {"name": "the Hubbard-I limit, starting from the crystal as relaxed in r²SCAN+rVV10", "program": "Elk 10.2.4; Quantum ESPRESSO 7.5 for the free ion's tabulated level and orbital", "run_in": "PBEsol", "as_run": ["Hubbard-I limit, from all-electron PBEsol without spin in Elk, with Gd's 4f electrons held in its core. The model omits their mixing with the bands, and their crystal field. The count is changed on every Gd at once, so a dilute one's levels may differ."], "by_quantity": ["effective moment of the f ion: the free ion's multiplets, at 300 K", "position of the lowest empty 4f level, valence of the f ion: Hubbard-I limit"], "in_general": "All-electron PBEsol holds the f electrons in the core. Half an electron more or fewer gives the energy to gain or lose one. The free ion's multiplets are added, scaled to the lanthanides' measured spectra and ionisation energies (NIST). Mixing, crystal field and relaxation are left out. The loss energy is within 0.4 eV of EuO's and Ce₂O₃'s measured gaps, the gain energy 1 eV under Eu₂O₃'s (arXiv:1203.6771, cond-mat/0503667). Elk gives the crystal's levels, Quantum ESPRESSO the free ion's level and orbital, and TRIQS its multiplets. Our own scripts integrate the orbital's repulsion, add these up and choose the valence.", "caveats": ["PBEsol puts the filled bands too high.", "The f level, and any gap that it sets, moves by about 0.3 eV with the size of the sphere in which the f electrons are held."]}, "notes": ["Hubbard-I limit, from all-electron PBEsol without spin in Elk, with Gd's 4f electrons held in its core. The model omits their mixing with the bands, and their crystal field. The count is changed on every Gd at once, so a dilute one's levels may differ.", "The free ion's ground multiplet is ⁸S7/2, with g = 1.99 and a saturated moment of 7.0 μB, and the next lies 3.7 eV higher. Its effective moment at 300 K is 7.9 μB."], "structure": {"cell": {"a": 4.27, "b": 15.812, "c": 11.096}, "sites": [["Cs", "4c", 0, 0.2564, 0.25], ["Gd", "4a", 0, 0, 0], ["Hg", "4c", 0, 0.5479, 0.25], ["Se", "4c", 0, 0.9395, 0.25], ["Se", "8f", 0, 0.3768, 0.5421]], "relaxed_in": "r²SCAN+rVV10", "starting_structure": "a measured one from the Crystallography Open Database"}, "values": {"f_ion's_valence_in_the_Hubbard-I_limit": 3, "energy_to_lift_an_f_electron_into_the_empty_bands_in_the_Hubbard-I_limit_in_eV": 9.3, "energy_to_bring_an_electron_from_the_filled_bands_into_the_f_shell_in_the_Hubbard-I_limit_in_eV": 5.5, "gap_in_the_Hubbard-I_limit_where_it_is_zero_or_a_4f_level_sets_it_in_eV": null, "PBEsol_gap_of_the_bands_other_than_f_at_the_valence_in_the_Hubbard-I_limit_in_eV": 1.3, "free_f_ion's_effective_moment_at_300_K_in_μB": 7.9}, "notes_on_the_results": {"notes": ["Gd is trivalent here, with seven 4f electrons. For each Gd, it would cost 9.3 eV to lift one into the empty bands and 5.5 eV to bring one in from the filled bands.", "With trivalent Gd, the other bands have a gap of 1.3 eV, which PBEsol usually makes 1 to 2 eV too small. PBEsol puts the filled bands too high. With Eu³⁺ filling the cells of 15 hosts, the cost of gaining an electron came out 0.2 to 2 eV under the peak of its charge-transfer absorption in them (Dorenbos, J. Mater. Chem. C 11, 8129, 2023), and least so beside Ti, V or S. The 4f levels lie outside that gap, though they may lie just inside the true one.", "Before rounding, the two costs add up to 14.8 eV. Of that, 1.3 eV is the bands' gap, and +5.1 eV comes from Hund's rules and spin–orbit coupling. The other 8.4 eV is mostly the screened repulsion U between evenly spread 4f electrons, and partly the Fermi level's shift as the other bands fill or empty.", "Leaving the ion in an excited multiplet gives further strong peaks, which cost up to 0.6 eV more in photoemission (for the strongest peak)."]}, "run_times": {"this_calculation": ["Elk, PBEsol all-electron ground state with f electrons in the core, 3 runs (12 atoms): 4.2 to 5.2 min each on 16 vCPUs (AMD EPYC), summing to 14 min."]}}